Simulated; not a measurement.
{"formula": "Ba3Lu2O7", "space_group": "I4/mmm", "property": "shifts of the vibrations at Γ with pressure", "method": {"name": "harmonic modes at Γ, from force constants by displacements in r²SCAN, in cells with 2% less and more volume, with the shape and atoms relaxed, in the same magnetic order", "program": "The DFT code, with our own scripts for the modes and their slopes", "known_error": "In our only test on a metal, Sb, the slope was nearly twice the measured one, while in 14 insulators without moments, half of 62 measured slopes, all under 10 cm⁻¹ per GPa, were met within 0.4."}, "notes": ["A Grüneisen parameter is −d ln ν/d ln V, and a slope is that times the frequency over the bulk modulus, both at zero pressure and 0 K.", "In our tests, two codes' Grüneisen parameters differed by up to 0.15 for lines above 170 cm⁻¹, and mostly by up to 0.4 for those from 90 to 150, and none under 90 was compared. For a line near 90 cm⁻¹ that pressure softens fast, they were −5.9 and −4.4.", "In our tests on 20 non-magnetic metals in r²SCAN, 1.5 times the k-points along each axis changed the highest line's Grüneisen parameter by 3% or less in 18, and by 10 and 14% in the other two.", "The k-points can move a metal's low modes far: in our tests a denser mesh raised one by half in one metal, and made a large imaginary one real in another.", "Wavevectors q are in the reciprocal axes of the conventional cell.", "The remaining notes are on the crystal's structure and ground state.", "r²SCAN can give a metal moments that are too large, or that the real one lacks, and can choose the wrong order."], "caution": "Some of these results are doubtful; see the notes after them.", "values": {"highest_mode_slope_cm-1_per_GPa": 10.3, "highest_mode_gruneisen_parameter": 1.98, "least_gruneisen_parameter_of_modes_from_50_cm-1": 0.6, "modes": [{"frequency_cm-1": 58, "symmetry": "Eg", "allowed_in": "Raman", "gruneisen_parameter": 1.4, "slope_cm-1_per_GPa": 0.8, "kinetic_energy_and_motion": "Ba 58%, Lu 34%"}, {"frequency_cm-1": 64, "symmetry": "Eu", "allowed_in": "infrared", "gruneisen_parameter": 4.6, "slope_cm-1_per_GPa": 2.9, "kinetic_energy_and_motion": "Ba 98%"}, {"frequency_cm-1": 92, "symmetry": "Eu", "allowed_in": "infrared", "gruneisen_parameter": 3.8, "slope_cm-1_per_GPa": 3.4, "kinetic_energy_and_motion": "Ba 50%, O 25%, Lu 25%"}, {"frequency_cm-1": 97, "symmetry": "Eg", "allowed_in": "Raman", "gruneisen_parameter": 3.5, "slope_cm-1_per_GPa": 3.3, "kinetic_energy_and_motion": "Lu 37%, Ba 37%, O 26%"}, {"frequency_cm-1": 98, "symmetry": "A2u", "allowed_in": "infrared", "gruneisen_parameter": 3.4, "slope_cm-1_per_GPa": 3.3, "kinetic_energy_and_motion": "Ba 86%"}, {"frequency_cm-1": 122, "symmetry": "A1g", "allowed_in": "Raman", "gruneisen_parameter": 2.9, "slope_cm-1_per_GPa": 3.4, "kinetic_energy_and_motion": "Ba 65%, Lu 30%"}, {"frequency_cm-1": 123, "symmetry": "A2u", "allowed_in": "infrared", "gruneisen_parameter": 2.6, "slope_cm-1_per_GPa": 3.2, "kinetic_energy_and_motion": "Ba 65%, Lu 30%"}, {"frequency_cm-1": 145, "symmetry": "A1g", "allowed_in": "Raman", "gruneisen_parameter": 1.6, "slope_cm-1_per_GPa": 2.3, "kinetic_energy_and_motion": "Lu 64%, Ba 34%"}, {"frequency_cm-1": 157, "symmetry": "Eu", "allowed_in": "infrared", "gruneisen_parameter": 1.6, "slope_cm-1_per_GPa": 2.4, "kinetic_energy_and_motion": "O 89%"}, {"frequency_cm-1": 181, "symmetry": "Eg", "allowed_in": "Raman", "gruneisen_parameter": 0.87, "slope_cm-1_per_GPa": 1.5, "kinetic_energy_and_motion": "O 84%"}, {"frequency_cm-1": 196, "symmetry": "Eu", "allowed_in": "infrared", "gruneisen_parameter": 1.31, "slope_cm-1_per_GPa": 2.5, "kinetic_energy_and_motion": "O 99%"}, {"frequency_cm-1": 197, "symmetry": "B2u", "allowed_in": "neither Raman nor infrared", "gruneisen_parameter": 1.21, "slope_cm-1_per_GPa": 2.3, "kinetic_energy_and_motion": "O 100%"}, {"frequency_cm-1": 201, "symmetry": "B1g", "allowed_in": "Raman", "gruneisen_parameter": 1.42, "slope_cm-1_per_GPa": 2.8, "kinetic_energy_and_motion": "O 100%"}, {"frequency_cm-1": 219, "symmetry": "Eg", "allowed_in": "Raman", "gruneisen_parameter": 0.75, "slope_cm-1_per_GPa": 1.6, "kinetic_energy_and_motion": "O 86%"}, {"frequency_cm-1": 220, "symmetry": "Eu", "allowed_in": "infrared", "gruneisen_parameter": 0.6, "slope_cm-1_per_GPa": 1.3, "kinetic_energy_and_motion": "O 76%, Lu 23%"}, {"frequency_cm-1": 221, "symmetry": "A2u", "allowed_in": "infrared", "gruneisen_parameter": 0.78, "slope_cm-1_per_GPa": 1.7, "kinetic_energy_and_motion": "O 77%, Lu 21%"}, {"frequency_cm-1": 271, "symmetry": "A1g", "allowed_in": "Raman", "gruneisen_parameter": 1.34, "slope_cm-1_per_GPa": 3.6, "kinetic_energy_and_motion": "O 94%"}, {"frequency_cm-1": 426, "symmetry": "A2u", "allowed_in": "infrared", "gruneisen_parameter": 1.94, "slope_cm-1_per_GPa": 8.1, "kinetic_energy_and_motion": "O 98%; stretches Lu–O"}, {"frequency_cm-1": 440, "symmetry": "A1g", "allowed_in": "Raman", "gruneisen_parameter": 1.68, "slope_cm-1_per_GPa": 7.3, "kinetic_energy_and_motion": "O 99%; stretches Lu–O"}, {"frequency_cm-1": 516, "symmetry": "A2u", "allowed_in": "infrared", "gruneisen_parameter": 1.56, "slope_cm-1_per_GPa": 7.9, "kinetic_energy_and_motion": "O 99%; stretches Lu–O"}, {"frequency_cm-1": 518, "symmetry": "Eg", "allowed_in": "Raman", "gruneisen_parameter": 2.12, "slope_cm-1_per_GPa": 10.8, "kinetic_energy_and_motion": "O 96%; stretches Lu–O"}, {"frequency_cm-1": 529, "symmetry": "Eu", "allowed_in": "infrared", "gruneisen_parameter": 1.98, "slope_cm-1_per_GPa": 10.3, "kinetic_energy_and_motion": "O 96%; stretches Lu–O"}], "bulk_modulus_GPa": 102, "percent_change_of_axes_for_1_percent_of_volume": {"a": 0.34, "c": 0.32}}, "structure": {"cell": {"a": 4.283, "c": 21.842}, "sites": [["Ba", "2a", 0, 0, 0], ["Ba", "4e", 0, 0, 0.1843], ["Lu", "4e", 0, 0, 0.4019], ["O", "2b", 0, 0, 0.5], ["O", "4e", 0, 0, 0.3031], ["O", "8g", 0, 0.5, 0.0976]], "relaxed_in": "r²SCAN", "starting_structure": "a calculated one from the Alexandria database"}, "ground_state": {"method": "r²SCAN", "program": "dft", "energy_above_hull_meV_per_atom": 71, "magnetic_order": "ferromagnetic", "kind_of_order_is_decided_in_this_method": false}, "notes_on_the_results": {"notes": ["If it's really a metal, free electrons largely hide the infrared lines.", "Its harmonic spectrum, by frozen waves, has a mode of 56i cm⁻¹ at q = (1/2, 1/2, 0), so the crystal may distort at 0 K, and all of this is for the undistorted structure. r²SCAN can invent an imaginary mode in a magnetic metal: in our test it gave a stable ferromagnet (hcp Co) a large one, in two programs.", "The remaining notes are on the crystal's structure and ground state.", "The magnetic order is undecided, since the lowest states are too close to rank with confidence.", "Its largest moments lie on anions, and r²SCAN could have missed a gap that needs a distortion, or an order of the orbitals or charges.", "The crystal's carriers and moments are those of holes in its anions' p bands. A functional without exact exchange spreads such holes too far, and so can a hybrid on the same symmetric structure. A real crystal would probably trap them, on single anions or in bonds between two, and not be a magnetic metal."]}, "run_times": {"this_property": ["r²SCAN relaxation in a fixed cell, 5 runs (12 atoms, 512 k-points, spin-polarised): from 21 s (2 steps) to 39 s (5 steps) on 16 vCPUs (AMD EPYC), summing to 2.4 min.", "r²SCAN finite-difference Γ-point phonons with their ground state, 3 runs (12 atoms, 512 k-points, spin-polarised): 11 to 23 min each on 16 vCPUs, summing to 45 min.", "Together these used 13 vCPU-hours."]}}